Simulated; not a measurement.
{"series": "A film of a polar (Pca2₁) fluorite-type crystal (001), 8 cation planes thick, at the polar bulk's lattice, between Mo(110) electrodes, with 1/2 H added for each outermost cation at the top face", "what_changes": "the film", "about": "These values are gathered from the members' own records, and the series may have further members that aren't given here. A pair of members is compared in the methods that have both. The methods disagree on it if two put it in opposite orders, each by more than any stated margin, and it's otherwise too close to tell if one is within that margin. Signs are counted likewise. A percentage is null where the mean size is within the margin. Agreement between methods doesn't show that they're right.", "quantities": [{"quantity": "the electron barrier at the top electrode, with the polarisation pointing towards it, with HSE06's band edges, in eV", "methods_and_checks": ["Each is a shorted, periodic stack at 0 K, relaxed in r²SCAN+rVV10 in VASP from one domain, with interfaces that the learned potential PET-MAD proposed. The other methods are single points on that structure. The electrodes are strained onto the film, by amounts and in cells that can differ between members. An alloy is one ordered arrangement. A stack with an electrode of pure Fe, Co or Ni has collinear spin, and any other has no spin, even if it's magnetic. A barrier is the distance from the Fermi level to the film's band edge, extrapolated to its outermost cations along the straight line of the electrostatic potential at its middle's atoms, whose slope is the field. In a polar (001) fluorite that line is fitted with a tail from each face, which falls to 31% a plane, so its field is the one that the middle would have without the faces' distortions. The values with HSE06's edges are r²SCAN+rVV10's, moved by HSE06's shift of the edge in the film's bulk, so for one bulk their changes are r²SCAN+rVV10's own. These ideal interfaces miss our marks against measured ones, which are rough, oxidised and full of defects. Our 52 barriers with HSE06's edges are a mean of 0.6 eV (28%) off, counting three that we couldn't calculate as wholly wrong, and their changes between electrodes 0.47 eV (94%), with 71% of signs right. In GaN the Fermi level always came out too near the valence band, by up to 1.2 eV. In our own tests, HSE06 in the whole stack differed from its edges alone by a mean of 0.15 eV, and by up to 0.7 (25%). An electrode twice as thick moved two stacks' barriers by up to 0.07 eV (3%), and Quantum ESPRESSO matched VASP's PBEsol barriers to a mean of 0.01 eV (under 1%). Faces of nearly the same energy can have very different barriers, and the search can miss a lower one. Between HfO₂, Hf₀.₅Zr₀.₅O₂ and ZrO₂ on one electrode, beyond the usual shift between those films, 30% of the barriers differed by over 0.25 eV (14% of their mean), and the worst by 2.5 eV, which can reverse the change on switching. So such a difference may come from the face that was found, and not from the film or electrode."], "members": [{"member": "HfO₂", "note": "Its cell has 79 Å², with an electrode strained by up to 2%. It has doubts on the k-mesh.", "HSE06's edges on r²SCAN+rVV10's line-up": 2.68}, {"member": "Hf₀.₅Zr₀.₅O₂", "note": "Its cell has 79 Å², with an electrode strained by up to 3%. The film is reconstructed at the face that the polarisation points towards, which can move a barrier by several tenths of an eV.", "HSE06's edges on r²SCAN+rVV10's line-up": 2.35}, {"member": "ZrO₂", "note": "Its cell has 80 Å², with an electrode strained by up to 3%. The film is reconstructed at the face that the polarisation points towards, which can move a barrier by several tenths of an eV.", "HSE06's edges on r²SCAN+rVV10's line-up": 1.73}]}, {"quantity": "the electron barrier at the top electrode, with the polarisation pointing towards it, in eV", "methods_and_checks": ["Each is a shorted, periodic stack at 0 K, relaxed in r²SCAN+rVV10 in VASP from one domain, with interfaces that the learned potential PET-MAD proposed. The other methods are single points on that structure. The electrodes are strained onto the film, by amounts and in cells that can differ between members. An alloy is one ordered arrangement. A stack with an electrode of pure Fe, Co or Ni has collinear spin, and any other has no spin, even if it's magnetic. A barrier is the distance from the Fermi level to the film's band edge, extrapolated to its outermost cations along the straight line of the electrostatic potential at its middle's atoms, whose slope is the field. In a polar (001) fluorite that line is fitted with a tail from each face, which falls to 31% a plane, so its field is the one that the middle would have without the faces' distortions. These ideal interfaces miss our marks against measured ones, which are rough, oxidised and full of defects. Our 52 barriers with HSE06's edges are a mean of 0.6 eV (28%) off, counting three that we couldn't calculate as wholly wrong, and their changes between electrodes 0.47 eV (94%), with 71% of signs right. In GaN the Fermi level always came out too near the valence band, by up to 1.2 eV. In our own tests, HSE06 in the whole stack differed from its edges alone by a mean of 0.15 eV, and by up to 0.7 (25%). An electrode twice as thick moved two stacks' barriers by up to 0.07 eV (3%), and Quantum ESPRESSO matched VASP's PBEsol barriers to a mean of 0.01 eV (under 1%). Faces of nearly the same energy can have very different barriers, and the search can miss a lower one. Between HfO₂, Hf₀.₅Zr₀.₅O₂ and ZrO₂ on one electrode, beyond the usual shift between those films, 30% of the barriers differed by over 0.25 eV (14% of their mean), and the worst by 2.5 eV, which can reverse the change on switching. So such a difference may come from the face that was found, and not from the film or electrode."], "members": [{"member": "HfO₂", "note": "Its cell has 79 Å², with an electrode strained by up to 2%. It has doubts on the k-mesh.", "r²SCAN+rVV10": 2.25, "PBEsol": 1.97, "LDA": 1.88, "RPBE": 2.1, "TASK": 2.73}, {"member": "Hf₀.₅Zr₀.₅O₂", "note": "Its cell has 79 Å², with an electrode strained by up to 3%. The film is reconstructed at the face that the polarisation points towards, which can move a barrier by several tenths of an eV.", "r²SCAN+rVV10": 1.93, "PBEsol": 1.68, "LDA": 1.62, "RPBE": 1.74, "TASK": 2.27}, {"member": "ZrO₂", "note": "Its cell has 80 Å², with an electrode strained by up to 3%. The film is reconstructed at the face that the polarisation points towards, which can move a barrier by several tenths of an eV.", "r²SCAN+rVV10": 1.32, "PBEsol": 1.11, "LDA": 1.07, "RPBE": 1.16, "TASK": 1.59}], "agreement": {"margin": 0.05, "all methods": {"on_each_member's_sign": {"agree": 3, "disagree": 0}, "on_each_pair's_order": {"agree": 3, "disagree": 0}}, "PBEsol against r²SCAN+rVV10": {"on_each_member's_sign": {"agree": 3, "disagree": 0}, "on_each_pair's_order": {"agree": 3, "disagree": 0}, "mean_difference": -0.247, "mean_absolute_difference_as_percent_of_the_mean_size": 13.5, "mean_absolute_difference_in_changes_between_members_as_percent_of_their_mean_size": 7.5}, "LDA against r²SCAN+rVV10": {"on_each_member's_sign": {"agree": 3, "disagree": 0}, "on_each_pair's_order": {"agree": 3, "disagree": 0}, "mean_difference": -0.31, "mean_absolute_difference_as_percent_of_the_mean_size": 16.9, "mean_absolute_difference_in_changes_between_members_as_percent_of_their_mean_size": 12.9}, "RPBE against r²SCAN+rVV10": {"on_each_member's_sign": {"agree": 3, "disagree": 0}, "on_each_pair's_order": {"agree": 3, "disagree": 0}, "mean_difference": -0.167, "mean_absolute_difference_as_percent_of_the_mean_size": 9.1, "mean_absolute_difference_in_changes_between_members_as_percent_of_their_mean_size": 4.3}, "TASK against r²SCAN+rVV10": {"on_each_member's_sign": {"agree": 3, "disagree": 0}, "on_each_pair's_order": {"agree": 3, "disagree": 0}, "mean_difference": 0.363, "mean_absolute_difference_as_percent_of_the_mean_size": 19.8, "mean_absolute_difference_in_changes_between_members_as_percent_of_their_mean_size": 22.6}}}, {"quantity": "the electron barrier at the top electrode, with the polarisation pointing away from it, with HSE06's band edges, in eV", "methods_and_checks": ["Each is a shorted, periodic stack at 0 K, relaxed in r²SCAN+rVV10 in VASP from one domain, with interfaces that the learned potential PET-MAD proposed. The other methods are single points on that structure. The electrodes are strained onto the film, by amounts and in cells that can differ between members. An alloy is one ordered arrangement. A stack with an electrode of pure Fe, Co or Ni has collinear spin, and any other has no spin, even if it's magnetic. A barrier is the distance from the Fermi level to the film's band edge, extrapolated to its outermost cations along the straight line of the electrostatic potential at its middle's atoms, whose slope is the field. In a polar (001) fluorite that line is fitted with a tail from each face, which falls to 31% a plane, so its field is the one that the middle would have without the faces' distortions. The values with HSE06's edges are r²SCAN+rVV10's, moved by HSE06's shift of the edge in the film's bulk, so for one bulk their changes are r²SCAN+rVV10's own. These ideal interfaces miss our marks against measured ones, which are rough, oxidised and full of defects. Our 52 barriers with HSE06's edges are a mean of 0.6 eV (28%) off, counting three that we couldn't calculate as wholly wrong, and their changes between electrodes 0.47 eV (94%), with 71% of signs right. In GaN the Fermi level always came out too near the valence band, by up to 1.2 eV. In our own tests, HSE06 in the whole stack differed from its edges alone by a mean of 0.15 eV, and by up to 0.7 (25%). An electrode twice as thick moved two stacks' barriers by up to 0.07 eV (3%), and Quantum ESPRESSO matched VASP's PBEsol barriers to a mean of 0.01 eV (under 1%). Faces of nearly the same energy can have very different barriers, and the search can miss a lower one. Between HfO₂, Hf₀.₅Zr₀.₅O₂ and ZrO₂ on one electrode, beyond the usual shift between those films, 30% of the barriers differed by over 0.25 eV (14% of their mean), and the worst by 2.5 eV, which can reverse the change on switching. So such a difference may come from the face that was found, and not from the film or electrode."], "members": [{"member": "HfO₂", "note": "Its cell has 79 Å², with an electrode strained by up to 2%. It has doubts on the k-mesh.", "HSE06's edges on r²SCAN+rVV10's line-up": 2.24}, {"member": "Hf₀.₅Zr₀.₅O₂", "note": "Its cell has 79 Å², with an electrode strained by up to 3%. The film is reconstructed at the face that the polarisation points towards, which can move a barrier by several tenths of an eV.", "HSE06's edges on r²SCAN+rVV10's line-up": 1.93}, {"member": "ZrO₂", "note": "Its cell has 80 Å², with an electrode strained by up to 3%. The film is reconstructed at the face that the polarisation points towards, which can move a barrier by several tenths of an eV.", "HSE06's edges on r²SCAN+rVV10's line-up": 1.97}]}, {"quantity": "the electron barrier at the top electrode, with the polarisation pointing away from it, in eV", "methods_and_checks": ["Each is a shorted, periodic stack at 0 K, relaxed in r²SCAN+rVV10 in VASP from one domain, with interfaces that the learned potential PET-MAD proposed. The other methods are single points on that structure. The electrodes are strained onto the film, by amounts and in cells that can differ between members. An alloy is one ordered arrangement. A stack with an electrode of pure Fe, Co or Ni has collinear spin, and any other has no spin, even if it's magnetic. A barrier is the distance from the Fermi level to the film's band edge, extrapolated to its outermost cations along the straight line of the electrostatic potential at its middle's atoms, whose slope is the field. In a polar (001) fluorite that line is fitted with a tail from each face, which falls to 31% a plane, so its field is the one that the middle would have without the faces' distortions. These ideal interfaces miss our marks against measured ones, which are rough, oxidised and full of defects. Our 52 barriers with HSE06's edges are a mean of 0.6 eV (28%) off, counting three that we couldn't calculate as wholly wrong, and their changes between electrodes 0.47 eV (94%), with 71% of signs right. In GaN the Fermi level always came out too near the valence band, by up to 1.2 eV. In our own tests, HSE06 in the whole stack differed from its edges alone by a mean of 0.15 eV, and by up to 0.7 (25%). An electrode twice as thick moved two stacks' barriers by up to 0.07 eV (3%), and Quantum ESPRESSO matched VASP's PBEsol barriers to a mean of 0.01 eV (under 1%). Faces of nearly the same energy can have very different barriers, and the search can miss a lower one. Between HfO₂, Hf₀.₅Zr₀.₅O₂ and ZrO₂ on one electrode, beyond the usual shift between those films, 30% of the barriers differed by over 0.25 eV (14% of their mean), and the worst by 2.5 eV, which can reverse the change on switching. So such a difference may come from the face that was found, and not from the film or electrode."], "members": [{"member": "HfO₂", "note": "Its cell has 79 Å², with an electrode strained by up to 2%. It has doubts on the k-mesh.", "r²SCAN+rVV10": 1.82, "PBEsol": 1.54, "LDA": 1.46, "RPBE": 1.67, "TASK": 2.27}, {"member": "Hf₀.₅Zr₀.₅O₂", "note": "Its cell has 79 Å², with an electrode strained by up to 3%. The film is reconstructed at the face that the polarisation points towards, which can move a barrier by several tenths of an eV.", "r²SCAN+rVV10": 1.51, "PBEsol": 1.28, "LDA": 1.22, "RPBE": 1.33, "TASK": 1.81}, {"member": "ZrO₂", "note": "Its cell has 80 Å², with an electrode strained by up to 3%. The film is reconstructed at the face that the polarisation points towards, which can move a barrier by several tenths of an eV.", "r²SCAN+rVV10": 1.56, "PBEsol": 1.32, "LDA": 1.27, "RPBE": 1.37, "TASK": 1.85}], "agreement": {"margin": 0.05, "all methods": {"on_each_member's_sign": {"agree": 3, "disagree": 0}, "on_each_pair's_order": {"agree": 2, "disagree": 0, "too_close_to_tell": 1}}, "PBEsol against r²SCAN+rVV10": {"on_each_member's_sign": {"agree": 3, "disagree": 0}, "on_each_pair's_order": {"agree": 2, "disagree": 0, "too_close_to_tell": 1}, "mean_difference": -0.25, "mean_absolute_difference_as_percent_of_the_mean_size": 15.3, "mean_absolute_difference_in_changes_between_members_as_percent_of_their_mean_size": 16.1}, "LDA against r²SCAN+rVV10": {"on_each_member's_sign": {"agree": 3, "disagree": 0}, "on_each_pair's_order": {"agree": 2, "disagree": 0, "too_close_to_tell": 1}, "mean_difference": -0.313, "mean_absolute_difference_as_percent_of_the_mean_size": 19.2, "mean_absolute_difference_in_changes_between_members_as_percent_of_their_mean_size": 22.6}, "RPBE against r²SCAN+rVV10": {"on_each_member's_sign": {"agree": 3, "disagree": 0}, "on_each_pair's_order": {"agree": 2, "disagree": 0, "too_close_to_tell": 1}, "mean_difference": -0.173, "mean_absolute_difference_as_percent_of_the_mean_size": 10.6, "mean_absolute_difference_in_changes_between_members_as_percent_of_their_mean_size": 12.9}, "TASK against r²SCAN+rVV10": {"on_each_member's_sign": {"agree": 3, "disagree": 0}, "on_each_pair's_order": {"agree": 2, "disagree": 0, "too_close_to_tell": 1}, "mean_difference": 0.347, "mean_absolute_difference_as_percent_of_the_mean_size": 21.3, "mean_absolute_difference_in_changes_between_members_as_percent_of_their_mean_size": 51.6}}}, {"quantity": "the upward polarisation in the film's middle, as a share of the bulk's at the same strain, after relaxing from the upward state", "methods_and_checks": ["Each is a shorted, periodic stack at 0 K, relaxed in r²SCAN+rVV10 in VASP from one domain, with interfaces that the learned potential PET-MAD proposed. The other methods are single points on that structure. The electrodes are strained onto the film, by amounts and in cells that can differ between members. An alloy is one ordered arrangement. A stack with an electrode of pure Fe, Co or Ni has collinear spin, and any other has no spin, even if it's magnetic. The barriers' changes on switching also miss our mark. Eight are a mean of 0.7 eV (130%) from measured ones, which is worse than guessing no change. SrRuO₃'s screening length on BaTiO₃ is 2.1 and 3.4 times two measured ones. An electrode twice as thick moved two stacks' changes by 0.05 eV (14 and 10%). Faces of nearly the same energy can have very different barriers, and the search can miss a lower one. Between HfO₂, Hf₀.₅Zr₀.₅O₂ and ZrO₂ on one electrode, beyond the usual shift between those films, 30% of the barriers differed by over 0.25 eV (14% of their mean), and the worst by 2.5 eV, which can reverse the change on switching. So such a difference may come from the face that was found, and not from the film or electrode."], "members": [{"member": "HfO₂", "note": "Its cell has 79 Å², with an electrode strained by up to 2%. It has doubts on the k-mesh.", "r²SCAN+rVV10": 1.04}, {"member": "Hf₀.₅Zr₀.₅O₂", "note": "Its cell has 79 Å², with an electrode strained by up to 3%. The film is reconstructed at the face that the polarisation points towards, which can move a barrier by several tenths of an eV.", "r²SCAN+rVV10": 1.04}, {"member": "ZrO₂", "note": "Its cell has 80 Å², with an electrode strained by up to 3%. The film is reconstructed at the face that the polarisation points towards, which can move a barrier by several tenths of an eV.", "r²SCAN+rVV10": 0.97}]}, {"quantity": "the downward polarisation in the film's middle, as a share of the bulk's at the same strain, after relaxing from the downward state", "methods_and_checks": ["Each is a shorted, periodic stack at 0 K, relaxed in r²SCAN+rVV10 in VASP from one domain, with interfaces that the learned potential PET-MAD proposed. The other methods are single points on that structure. The electrodes are strained onto the film, by amounts and in cells that can differ between members. An alloy is one ordered arrangement. A stack with an electrode of pure Fe, Co or Ni has collinear spin, and any other has no spin, even if it's magnetic. The barriers' changes on switching also miss our mark. Eight are a mean of 0.7 eV (130%) from measured ones, which is worse than guessing no change. SrRuO₃'s screening length on BaTiO₃ is 2.1 and 3.4 times two measured ones. An electrode twice as thick moved two stacks' changes by 0.05 eV (14 and 10%). Faces of nearly the same energy can have very different barriers, and the search can miss a lower one. Between HfO₂, Hf₀.₅Zr₀.₅O₂ and ZrO₂ on one electrode, beyond the usual shift between those films, 30% of the barriers differed by over 0.25 eV (14% of their mean), and the worst by 2.5 eV, which can reverse the change on switching. So such a difference may come from the face that was found, and not from the film or electrode."], "members": [{"member": "HfO₂", "note": "Its cell has 79 Å², with an electrode strained by up to 2%. It has doubts on the k-mesh.", "r²SCAN+rVV10": 1.08}, {"member": "Hf₀.₅Zr₀.₅O₂", "note": "Its cell has 79 Å², with an electrode strained by up to 3%. The film is reconstructed at the face that the polarisation points towards, which can move a barrier by several tenths of an eV.", "r²SCAN+rVV10": 0.99}, {"member": "ZrO₂", "note": "Its cell has 80 Å², with an electrode strained by up to 3%. The film is reconstructed at the face that the polarisation points towards, which can move a barrier by several tenths of an eV.", "r²SCAN+rVV10": 0.96}]}, {"quantity": "the top electrode's electron barrier with the polarisation pointing away from it, less that with it pointing towards it, in eV", "methods_and_checks": ["Each is a shorted, periodic stack at 0 K, relaxed in r²SCAN+rVV10 in VASP from one domain, with interfaces that the learned potential PET-MAD proposed. The other methods are single points on that structure. The electrodes are strained onto the film, by amounts and in cells that can differ between members. An alloy is one ordered arrangement. A stack with an electrode of pure Fe, Co or Ni has collinear spin, and any other has no spin, even if it's magnetic. A barrier is the distance from the Fermi level to the film's band edge, extrapolated to its outermost cations along the straight line of the electrostatic potential at its middle's atoms, whose slope is the field. In a polar (001) fluorite that line is fitted with a tail from each face, which falls to 31% a plane, so its field is the one that the middle would have without the faces' distortions. A cubic electrode on a perovskite starts from one registry in both polarities, and otherwise each polarity has its own lowest interfaces. A change in their bonding can outweigh the imperfect screening, and reverse the sign. The barriers' changes on switching also miss our mark. Eight are a mean of 0.7 eV (130%) from measured ones, which is worse than guessing no change. SrRuO₃'s screening length on BaTiO₃ is 2.1 and 3.4 times two measured ones. An electrode twice as thick moved two stacks' changes by 0.05 eV (14 and 10%). Faces of nearly the same energy can have very different barriers, and the search can miss a lower one. Between HfO₂, Hf₀.₅Zr₀.₅O₂ and ZrO₂ on one electrode, beyond the usual shift between those films, 30% of the barriers differed by over 0.25 eV (14% of their mean), and the worst by 2.5 eV, which can reverse the change on switching. So such a difference may come from the face that was found, and not from the film or electrode."], "members": [{"member": "HfO₂", "note": "Its cell has 79 Å², with an electrode strained by up to 2%. It has doubts on the k-mesh.", "r²SCAN+rVV10": -0.43, "PBEsol": -0.42, "LDA": -0.42, "RPBE": -0.43, "TASK": -0.46}, {"member": "Hf₀.₅Zr₀.₅O₂", "note": "Its cell has 79 Å², with an electrode strained by up to 3%. The film is reconstructed at the face that the polarisation points towards, which can move a barrier by several tenths of an eV.", "r²SCAN+rVV10": -0.43, "PBEsol": -0.4, "LDA": -0.4, "RPBE": -0.41, "TASK": -0.46}, {"member": "ZrO₂", "note": "Its cell has 80 Å², with an electrode strained by up to 3%. The film is reconstructed at the face that the polarisation points towards, which can move a barrier by several tenths of an eV.", "r²SCAN+rVV10": 0.24, "PBEsol": 0.21, "LDA": 0.21, "RPBE": 0.2, "TASK": 0.26}], "agreement": {"margin": 0.05, "all methods": {"on_each_member's_sign": {"agree": 3, "disagree": 0}, "on_each_pair's_order": {"agree": 2, "disagree": 0, "too_close_to_tell": 1}}, "PBEsol against r²SCAN+rVV10": {"on_each_member's_sign": {"agree": 3, "disagree": 0}, "on_each_pair's_order": {"agree": 2, "disagree": 0, "too_close_to_tell": 1}, "mean_difference": 0.00333, "mean_absolute_difference_as_percent_of_the_mean_size": 6.4, "mean_absolute_difference_in_changes_between_members_as_percent_of_their_mean_size": 9.0}, "LDA against r²SCAN+rVV10": {"on_each_member's_sign": {"agree": 3, "disagree": 0}, "on_each_pair's_order": {"agree": 2, "disagree": 0, "too_close_to_tell": 1}, "mean_difference": 0.00333, "mean_absolute_difference_as_percent_of_the_mean_size": 6.4, "mean_absolute_difference_in_changes_between_members_as_percent_of_their_mean_size": 9.0}, "RPBE against r²SCAN+rVV10": {"on_each_member's_sign": {"agree": 3, "disagree": 0}, "on_each_pair's_order": {"agree": 2, "disagree": 0, "too_close_to_tell": 1}, "mean_difference": -0.00667, "mean_absolute_difference_as_percent_of_the_mean_size": 5.5, "mean_absolute_difference_in_changes_between_members_as_percent_of_their_mean_size": 9.0}, "TASK against r²SCAN+rVV10": {"on_each_member's_sign": {"agree": 3, "disagree": 0}, "on_each_pair's_order": {"agree": 2, "disagree": 0, "too_close_to_tell": 1}, "mean_difference": -0.0133, "mean_absolute_difference_as_percent_of_the_mean_size": 7.3, "mean_absolute_difference_in_changes_between_members_as_percent_of_their_mean_size": 7.5}}}, {"quantity": "the top electrode's effective screening length, in Å", "methods_and_checks": ["Each is a shorted, periodic stack at 0 K, relaxed in r²SCAN+rVV10 in VASP from one domain, with interfaces that the learned potential PET-MAD proposed. The other methods are single points on that structure. The electrodes are strained onto the film, by amounts and in cells that can differ between members. An alloy is one ordered arrangement. A stack with an electrode of pure Fe, Co or Ni has collinear spin, and any other has no spin, even if it's magnetic. A barrier is the distance from the Fermi level to the film's band edge, extrapolated to its outermost cations along the straight line of the electrostatic potential at its middle's atoms, whose slope is the field. In a polar (001) fluorite that line is fitted with a tail from each face, which falls to 31% a plane, so its field is the one that the middle would have without the faces' distortions. The effective screening length is ε₀ times the barrier's change on switching, over the displacement field's. A cubic electrode on a perovskite starts from one registry in both polarities, and otherwise each polarity has its own lowest interfaces. A change in their bonding can outweigh the imperfect screening, and reverse the sign. The barriers' changes on switching also miss our mark. Eight are a mean of 0.7 eV (130%) from measured ones, which is worse than guessing no change. SrRuO₃'s screening length on BaTiO₃ is 2.1 and 3.4 times two measured ones. An electrode twice as thick moved two stacks' changes by 0.05 eV (14 and 10%). Faces of nearly the same energy can have very different barriers, and the search can miss a lower one. Between HfO₂, Hf₀.₅Zr₀.₅O₂ and ZrO₂ on one electrode, beyond the usual shift between those films, 30% of the barriers differed by over 0.25 eV (14% of their mean), and the worst by 2.5 eV, which can reverse the change on switching. So such a difference may come from the face that was found, and not from the film or electrode."], "members": [{"member": "HfO₂", "note": "Its cell has 79 Å², with an electrode strained by up to 2%. It has doubts on the k-mesh.", "r²SCAN+rVV10": -0.032}, {"member": "Hf₀.₅Zr₀.₅O₂", "note": "Its cell has 79 Å², with an electrode strained by up to 3%. The film is reconstructed at the face that the polarisation points towards, which can move a barrier by several tenths of an eV.", "r²SCAN+rVV10": -0.034}, {"member": "ZrO₂", "note": "Its cell has 80 Å², with an electrode strained by up to 3%. The film is reconstructed at the face that the polarisation points towards, which can move a barrier by several tenths of an eV.", "r²SCAN+rVV10": 0.02}]}, {"quantity": "the built-in voltage, as the top's electron barrier less the bottom's at no displacement field, in V", "methods_and_checks": ["Each is a shorted, periodic stack at 0 K, relaxed in r²SCAN+rVV10 in VASP from one domain, with interfaces that the learned potential PET-MAD proposed. The other methods are single points on that structure. The electrodes are strained onto the film, by amounts and in cells that can differ between members. An alloy is one ordered arrangement. A stack with an electrode of pure Fe, Co or Ni has collinear spin, and any other has no spin, even if it's magnetic. A barrier is the distance from the Fermi level to the film's band edge, extrapolated to its outermost cations along the straight line of the electrostatic potential at its middle's atoms, whose slope is the field. In a polar (001) fluorite that line is fitted with a tail from each face, which falls to 31% a plane, so its field is the one that the middle would have without the faces' distortions. The four built-in voltages that we checked against measurements were a mean of 1.3 V (about 190%) off, and two had the wrong sign. Faces of nearly the same energy can have very different barriers, and the search can miss a lower one. Between HfO₂, Hf₀.₅Zr₀.₅O₂ and ZrO₂ on one electrode, beyond the usual shift between those films, 30% of the barriers differed by over 0.25 eV (14% of their mean), and the worst by 2.5 eV, which can reverse the change on switching. So such a difference may come from the face that was found, and not from the film or electrode."], "members": [{"member": "HfO₂", "note": "Its cell has 79 Å², with an electrode strained by up to 2%. It has doubts on the k-mesh.", "r²SCAN+rVV10": -0.11, "PBEsol": -0.1, "LDA": -0.1, "RPBE": -0.1, "TASK": -0.11}, {"member": "Hf₀.₅Zr₀.₅O₂", "note": "Its cell has 79 Å², with an electrode strained by up to 3%. The film is reconstructed at the face that the polarisation points towards, which can move a barrier by several tenths of an eV.", "r²SCAN+rVV10": 0.15, "PBEsol": 0.15, "LDA": 0.15, "RPBE": 0.14, "TASK": 0.15}, {"member": "ZrO₂", "note": "Its cell has 80 Å², with an electrode strained by up to 3%. The film is reconstructed at the face that the polarisation points towards, which can move a barrier by several tenths of an eV.", "r²SCAN+rVV10": 0.03, "PBEsol": 0.03, "LDA": 0.03, "RPBE": 0.03, "TASK": 0.02}], "agreement": {"margin": 0.05, "all methods": {"on_each_member's_sign": {"agree": 2, "disagree": 0, "too_close_to_tell": 1}, "on_each_pair's_order": {"agree": 3, "disagree": 0}}, "PBEsol against r²SCAN+rVV10": {"on_each_member's_sign": {"agree": 2, "disagree": 0, "too_close_to_tell": 1}, "on_each_pair's_order": {"agree": 3, "disagree": 0}, "mean_difference": 0.00333, "mean_absolute_difference_as_percent_of_the_mean_size": 3.4, "mean_absolute_difference_in_changes_between_members_as_percent_of_their_mean_size": 3.8}, "LDA against r²SCAN+rVV10": {"on_each_member's_sign": {"agree": 2, "disagree": 0, "too_close_to_tell": 1}, "on_each_pair's_order": {"agree": 3, "disagree": 0}, "mean_difference": 0.00333, "mean_absolute_difference_as_percent_of_the_mean_size": 3.4, "mean_absolute_difference_in_changes_between_members_as_percent_of_their_mean_size": 3.8}, "RPBE against r²SCAN+rVV10": {"on_each_member's_sign": {"agree": 2, "disagree": 0, "too_close_to_tell": 1}, "on_each_pair's_order": {"agree": 3, "disagree": 0}, "mean_difference": 0.0, "mean_absolute_difference_as_percent_of_the_mean_size": 6.9, "mean_absolute_difference_in_changes_between_members_as_percent_of_their_mean_size": 7.7}, "TASK against r²SCAN+rVV10": {"on_each_member's_sign": {"agree": 2, "disagree": 0, "too_close_to_tell": 1}, "on_each_pair's_order": {"agree": 3, "disagree": 0}, "mean_difference": -0.00333, "mean_absolute_difference_as_percent_of_the_mean_size": 3.4, "mean_absolute_difference_in_changes_between_members_as_percent_of_their_mean_size": 3.8}}}, {"quantity": "the energy polarised upwards less downwards, in J/m²", "methods_and_checks": ["Each is a shorted, periodic stack at 0 K, relaxed in r²SCAN+rVV10 in VASP from one domain, with interfaces that the learned potential PET-MAD proposed. The other methods are single points on that structure. The electrodes are strained onto the film, by amounts and in cells that can differ between members. An alloy is one ordered arrangement. A stack with an electrode of pure Fe, Co or Ni has collinear spin, and any other has no spin, even if it's magnetic. These energies have no measured values to be checked against. Faces of nearly the same energy can have very different barriers, and the search can miss a lower one. Between HfO₂, Hf₀.₅Zr₀.₅O₂ and ZrO₂ on one electrode, beyond the usual shift between those films, 30% of the barriers differed by over 0.25 eV (14% of their mean), and the worst by 2.5 eV, which can reverse the change on switching. So such a difference may come from the face that was found, and not from the film or electrode."], "members": [{"member": "HfO₂", "note": "Its cell has 79 Å², with an electrode strained by up to 2%. It has doubts on the k-mesh.", "r²SCAN+rVV10": -0.14, "PBEsol": -0.15, "LDA": -0.17, "RPBE": -0.09}, {"member": "Hf₀.₅Zr₀.₅O₂", "note": "Its cell has 79 Å², with an electrode strained by up to 3%. The film is reconstructed at the face that the polarisation points towards, which can move a barrier by several tenths of an eV.", "r²SCAN+rVV10": -0.2, "PBEsol": -0.17, "LDA": -0.16, "RPBE": -0.2}, {"member": "ZrO₂", "note": "Its cell has 80 Å², with an electrode strained by up to 3%. The film is reconstructed at the face that the polarisation points towards, which can move a barrier by several tenths of an eV.", "r²SCAN+rVV10": -0.13, "PBEsol": -0.14, "LDA": -0.14, "RPBE": -0.12}], "agreement": {"margin": 0.03, "all methods": {"on_each_member's_sign": {"agree": 3, "disagree": 0}, "on_each_pair's_order": {"agree": 0, "disagree": 0, "too_close_to_tell": 3}}, "PBEsol against r²SCAN+rVV10": {"on_each_member's_sign": {"agree": 3, "disagree": 0}, "on_each_pair's_order": {"agree": 0, "disagree": 0, "too_close_to_tell": 3}, "mean_difference": 0.00333, "mean_absolute_difference_as_percent_of_the_mean_size": 10.6, "mean_absolute_difference_in_changes_between_members_as_percent_of_their_mean_size": 57.1}, "LDA against r²SCAN+rVV10": {"on_each_member's_sign": {"agree": 3, "disagree": 0}, "on_each_pair's_order": {"agree": 0, "disagree": 0, "too_close_to_tell": 3}, "mean_difference": 0.0, "mean_absolute_difference_as_percent_of_the_mean_size": 17.0, "mean_absolute_difference_in_changes_between_members_as_percent_of_their_mean_size": 100.0}, "RPBE against r²SCAN+rVV10": {"on_each_member's_sign": {"agree": 3, "disagree": 0}, "on_each_pair's_order": {"agree": 2, "disagree": 0, "too_close_to_tell": 1}, "mean_difference": 0.02, "mean_absolute_difference_as_percent_of_the_mean_size": 12.8, "mean_absolute_difference_in_changes_between_members_as_percent_of_their_mean_size": 71.4}}}, {"quantity": "the energy of the change, with the film polarised upwards, in eV for each atom or OH added, removed or replaced, against the gases' molecules", "methods_and_checks": ["Each is a shorted, periodic stack at 0 K, relaxed in r²SCAN+rVV10 in VASP from one domain, with interfaces that the learned potential PET-MAD proposed. The other methods are single points on that structure. The electrodes are strained onto the film, by amounts and in cells that can differ between members. An alloy is one ordered arrangement. A stack with an electrode of pure Fe, Co or Ni has collinear spin, and any other has no spin, even if it's magnetic. These energies have no measured values to be checked against. Faces of nearly the same energy can have very different barriers, and the search can miss a lower one. Between HfO₂, Hf₀.₅Zr₀.₅O₂ and ZrO₂ on one electrode, beyond the usual shift between those films, 30% of the barriers differed by over 0.25 eV (14% of their mean), and the worst by 2.5 eV, which can reverse the change on switching. So such a difference may come from the face that was found, and not from the film or electrode."], "members": [{"member": "HfO₂", "note": "Its cell has 79 Å², with an electrode strained by up to 2%. It has doubts on the k-mesh.", "r²SCAN+rVV10": -0.7, "PBEsol": -0.73, "LDA": -0.89, "RPBE": -0.4}, {"member": "Hf₀.₅Zr₀.₅O₂", "note": "Its cell has 79 Å², with an electrode strained by up to 3%. The film is reconstructed at the face that the polarisation points towards, which can move a barrier by several tenths of an eV.", "r²SCAN+rVV10": -0.75, "PBEsol": -0.77, "LDA": -0.91, "RPBE": -0.48}, {"member": "ZrO₂", "note": "Its cell has 80 Å², with an electrode strained by up to 3%. The film is reconstructed at the face that the polarisation points towards, which can move a barrier by several tenths of an eV.", "r²SCAN+rVV10": -0.66, "PBEsol": -0.71, "LDA": -0.87, "RPBE": -0.38}], "agreement": {"margin": 0.05, "all methods": {"on_each_member's_sign": {"agree": 3, "disagree": 0}, "on_each_pair's_order": {"agree": 0, "disagree": 0, "too_close_to_tell": 3}}, "PBEsol against r²SCAN+rVV10": {"on_each_member's_sign": {"agree": 3, "disagree": 0}, "on_each_pair's_order": {"agree": 1, "disagree": 0, "too_close_to_tell": 2}, "mean_difference": -0.0333, "mean_absolute_difference_as_percent_of_the_mean_size": 4.7, "mean_absolute_difference_in_changes_between_members_as_percent_of_their_mean_size": 33.3}, "LDA against r²SCAN+rVV10": {"on_each_member's_sign": {"agree": 3, "disagree": 0}, "on_each_pair's_order": {"agree": 0, "disagree": 0, "too_close_to_tell": 3}, "mean_difference": -0.187, "mean_absolute_difference_as_percent_of_the_mean_size": 26.5, "mean_absolute_difference_in_changes_between_members_as_percent_of_their_mean_size": 55.6}, "RPBE against r²SCAN+rVV10": {"on_each_member's_sign": {"agree": 3, "disagree": 0}, "on_each_pair's_order": {"agree": 1, "disagree": 0, "too_close_to_tell": 2}, "mean_difference": 0.283, "mean_absolute_difference_as_percent_of_the_mean_size": 40.3, "mean_absolute_difference_in_changes_between_members_as_percent_of_their_mean_size": 33.3}}}, {"quantity": "the energy of the change, with the film polarised downwards, in eV for each atom or OH added, removed or replaced, against the gases' molecules", "methods_and_checks": ["Each is a shorted, periodic stack at 0 K, relaxed in r²SCAN+rVV10 in VASP from one domain, with interfaces that the learned potential PET-MAD proposed. The other methods are single points on that structure. The electrodes are strained onto the film, by amounts and in cells that can differ between members. An alloy is one ordered arrangement. A stack with an electrode of pure Fe, Co or Ni has collinear spin, and any other has no spin, even if it's magnetic. These energies have no measured values to be checked against. Faces of nearly the same energy can have very different barriers, and the search can miss a lower one. Between HfO₂, Hf₀.₅Zr₀.₅O₂ and ZrO₂ on one electrode, beyond the usual shift between those films, 30% of the barriers differed by over 0.25 eV (14% of their mean), and the worst by 2.5 eV, which can reverse the change on switching. So such a difference may come from the face that was found, and not from the film or electrode."], "members": [{"member": "HfO₂", "note": "Its cell has 79 Å², with an electrode strained by up to 2%. It has doubts on the k-mesh.", "r²SCAN+rVV10": -0.48, "PBEsol": -0.48, "LDA": -0.62, "RPBE": -0.25}, {"member": "Hf₀.₅Zr₀.₅O₂", "note": "Its cell has 79 Å², with an electrode strained by up to 3%. The film is reconstructed at the face that the polarisation points towards, which can move a barrier by several tenths of an eV.", "r²SCAN+rVV10": -0.42, "PBEsol": -0.48, "LDA": -0.65, "RPBE": -0.15}, {"member": "ZrO₂", "note": "Its cell has 80 Å², with an electrode strained by up to 3%. The film is reconstructed at the face that the polarisation points towards, which can move a barrier by several tenths of an eV.", "r²SCAN+rVV10": -0.44, "PBEsol": -0.48, "LDA": -0.63, "RPBE": -0.18}], "agreement": {"margin": 0.05, "all methods": {"on_each_member's_sign": {"agree": 3, "disagree": 0}, "on_each_pair's_order": {"agree": 0, "disagree": 0, "too_close_to_tell": 3}}, "PBEsol against r²SCAN+rVV10": {"on_each_member's_sign": {"agree": 3, "disagree": 0}, "on_each_pair's_order": {"agree": 0, "disagree": 0, "too_close_to_tell": 3}, "mean_difference": -0.0333, "mean_absolute_difference_as_percent_of_the_mean_size": 7.5, "mean_absolute_difference_in_changes_between_members_as_percent_of_their_mean_size": null}, "LDA against r²SCAN+rVV10": {"on_each_member's_sign": {"agree": 3, "disagree": 0}, "on_each_pair's_order": {"agree": 0, "disagree": 0, "too_close_to_tell": 3}, "mean_difference": -0.187, "mean_absolute_difference_as_percent_of_the_mean_size": 41.8, "mean_absolute_difference_in_changes_between_members_as_percent_of_their_mean_size": null}, "RPBE against r²SCAN+rVV10": {"on_each_member's_sign": {"agree": 3, "disagree": 0}, "on_each_pair's_order": {"agree": 1, "disagree": 0, "too_close_to_tell": 2}, "mean_difference": 0.253, "mean_absolute_difference_as_percent_of_the_mean_size": 56.7, "mean_absolute_difference_in_changes_between_members_as_percent_of_their_mean_size": null}}}]}